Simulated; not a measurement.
{"material": "amorphous SiO₂/largely crystalline HfO₂ with an oxide layer of 50% Gd and 50% Nb", "family": "dipole layers between amorphous silica and largely crystalline hafnia", "design": {"dopant": "Nb", "codopant": "Gd", "share": 50}, "added_cations_1e14_per_cm2": {"Gd": 3.63, "Nb": 3.63}, "method": "Learned potentials made this structure. NEP89 quenched the two films, and PET-MAD relaxed them, and then, with every mass set to 25 u, melted the middle of the stack at 5000 K, held it at 3200 K for 4.5 ps, cooled it to 1400 K in 9 ps and then to 100 K, and relaxed it. r²SCAN in VASP at 420 eV (PAW, Γ point, dipole correction) then relaxed it for up to 12 steps, towards 0.12 eV/Å. Atoms tagged 0 stayed where the potentials put them, and those tagged 2 moved as one body. A threshold shift is the vacuum step of a blank, which is the same stack with a layer of HfO₂, less this stack's. The learned potential is poor for open 4f shells, so it melted Y in place of Gd, and only the DFT relaxation tells the two apart. There Gd is trivalent, with its 4f electrons held in the core, so their levels are left out of the gap. Our DFT code has no PAW file of Eu, Gd or Yb with 4f in the core, so VASP calculated these cells. The undoped ones are our DFT code's.", "check_against_measurements": "This method missed its check: for six elements, differences between mean shifts were 0.32 V off, where 0.25 was allowed and predicting no change gives 0.44. That supports a large change's direction, and not its size. The other quantities are unchecked. Measured with Gd alone, in other stacks: about −0.35 V from a cap of unknown dose, though +0.11 V without the gate's silicon overlayer (Caraveo-Frescas et al., Applied Physics Letters, 2012). No measured shift was compared for Nb.", "limits": "There is no silicon channel, gate metal or fixed charge, and the layer was put at the interface by hand. The potentials have no explicit long-range electrostatics. PET-MAD's energies favour large dipoles more than r²SCAN's do, so it probably exaggerates differences between layers. The slab's free faces can set its gap. The melt's height is fixed by an assumed volume for each oxide, which the added thickness mostly repeats.", "note": "This is one small glass. Its step scatters from glass to glass by 0.6 to 1.2 V, depending on the layer, so only the mean of many is a prediction. A state's shares are of its weight inside VASP's PAW spheres, and another division would give other shares.", "zero_of_the_shifts": "The blank only adds HfO₂ to HfO₂, which should shift nothing, yet its vacuum step lies 0.26 ± 0.05 V from that of the stack with no layer, for an unknown cause. So the zero of these shifts is unsure by about that much, and those from the blank were mostly more negative than the measured ones. This layer's mean shift is negative from the blank and positive from the stack with no layer, so the calculation doesn't show which way it moves a threshold.", "threshold_shift_of_all_cells_V": {"mean": -0.213, "standard_error": 0.074, "cells": 127, "mean_from_the_stack_with_no_layer": 0.05}, "r2SCAN": {"vacuum_step_hafnia_less_silica_eV": -1.713, "slab_gap_eV": 3.437, "highest_filled_state_shares": {"O": 0.94, "Si": 0.0, "Hf": 0.06, "Nb": 0.0, "Gd": 0.0}, "lowest_empty_state_shares": {"O": 0.14, "Si": 0.0, "Hf": 0.03, "Nb": 0.8, "Gd": 0.03}, "threshold_shift_V": -0.193, "largest_force_left_eV_per_angstrom": 0.079, "dopants": {"Gd": {"effective_coordination_number": 5.14, "oxygen_bond_angstrom": 2.304, "share_of_its_oxygens_on_Si": 0.3, "share_of_its_oxygens_on_Hf": 0.5}, "Nb": {"effective_coordination_number": 4.85, "oxygen_bond_angstrom": 1.955, "share_of_its_oxygens_on_Si": 0.44, "share_of_its_oxygens_on_Hf": 0.17}}, "Si_O_Si_bridges": 41, "oxygens_on_one_Si": 14, "O_O_bonds": 0}, "structure_from_the_learned_potentials": {"cell_angstrom": [10.5, 10.5, 30.0], "elements": "O O O O O Si O Si O O O O Si O Si O Si O Si O O O O Si O Si Si Si O Si O O O Si O Si Si O Si Si O O Si O O Si O Si O O O O O O O Si Si O O O O Si O O O O O O Si O O Si O Hf O O O O Hf Hf O O Hf O O Hf O O Hf O Hf O O O O O Hf O Hf O O O O O O O Hf O O O Hf Hf Hf O O Hf O Hf Hf O O O Hf Hf Hf O O O O O O Hf Hf Hf O O Hf O O O O O O Hf O Nb O O O O Nb O O Gd O O O Gd Nb O Nb Gd O Gd O O O O", "tags": "000101110101011001100000000101101110000000101101110011000101111110111101122221211211221121212222121122221221211221121212221111222112111211111212111111111111111111111111", "positions_angstrom": [[1.98, 3.914, 8.183], [7.871, 2.614, 8.301], [5.545, 5.747, 6.805], [5.371, 8.132, 10.708], [4.013, 0.08, 6.225], [1.426, 1.552, 12.229], [3.734, 6.237, 9.883], [0.701, 4.475, 11.92], [9.98, 6.447, 5.423], [0.64, 0.611, 13.252], [4.756, 4.007, 8.573], [5.09, 1.76, 12.082], [0.583, 4.335, 8.913], [7.135, 9.863, 9.985], [3.833, 7.624, 10.785], [0.914, 9.46, 9.163], [7.845, 2.907, 6.686], [3.684, 3.75, 10.938], [2.225, 10.223, 9.714], [8.814, 4.104, 6.165], [8.344, 1.584, 5.851], [6.611, 7.559, 8.482], [1.002, 4.284, 5.77], [5.262, 9.753, 6.841], [1.362, 9.98, 6.649], [8.335, 0.04, 6.373], [10.143, 5.045, 6.264], [5.878, 0.915, 13.222], [5.351, 8.254, 6.218], [8.069, 10.495, 11.177], [0.552, 2.87, 11.846], [2.798, 0.661, 8.477], [8.355, 4.112, 10.367], [8.162, 9.019, 15.942], [9.934, 5.007, 12.799], [9.176, 7.733, 6.062], [5.084, 4.227, 7.003], [10.095, 8.07, 7.358], [2.203, 3.553, 6.595], [0.196, 9.522, 7.714], [6.27, 3.27, 6.435], [4.989, 9.603, 8.428], [4.02, 2.965, 12.304], [9.394, 0.018, 7.628], [8.673, 1.384, 10.55], [4.497, 4.786, 9.971], [2.123, 1.965, 6.29], [5.437, 3.525, 14.746], [5.128, 10.132, 13.865], [5.918, 5.046, 10.672], [6.756, 10.362, 6.712], [8.835, 9.25, 5.444], [3.522, 8.105, 14.719], [7.057, 8.613, 14.787], [10.26, 2.956, 9.086], [2.582, 0.539, 6.877], [6.294, 7.138, 6.935], [3.36, 7.276, 12.284], [7.734, 7.048, 6.254], [6.642, 4.553, 15.146], [5.95, 1.956, 14.556], [7.347, 4.902, 11.371], [7.813, 6.306, 12.0], [1.92, 5.083, 12.827], [1.897, 0.739, 10.916], [10.331, 5.324, 7.866], [4.637, 4.002, 13.416], [0.772, 5.028, 10.387], [8.76, 2.713, 9.636], [2.733, 2.228, 12.93], [3.7, 4.014, 6.187], [6.063, 8.808, 9.412], [8.694, 6.129, 14.965], [1.863, 7.365, 23.049], [5.361, 0.682, 24.577], [0.113, 0.996, 22.75], [5.36, 3.49, 24.514], [5.362, 7.52, 20.968], [8.864, 2.115, 23.044], [6.393, 0.199, 18.388], [0.433, 6.599, 18.383], [1.861, 0.683, 24.572], [3.435, 5.241, 20.518], [9.125, 3.106, 14.969], [5.364, 8.743, 24.523], [5.364, 7.366, 23.053], [2.275, 5.999, 15.642], [5.106, 2.117, 20.784], [3.614, 10.031, 24.148], [1.981, 7.234, 20.967], [0.115, 10.033, 24.146], [8.454, 7.713, 16.867], [3.612, 0.997, 22.756], [8.863, 5.93, 24.574], [5.358, 5.929, 24.576], [7.117, 8.774, 22.571], [3.839, 1.407, 16.454], [0.113, 6.249, 22.754], [8.946, 10.106, 20.882], [4.283, 3.368, 15.92], [1.861, 5.929, 24.57], [3.612, 6.25, 22.754], [1.859, 3.49, 24.509], [7.112, 6.25, 22.761], [0.757, 7.574, 13.884], [3.606, 3.519, 22.559], [0.11, 4.779, 24.139], [10.095, 9.776, 19.435], [0.112, 8.77, 22.568], [9.084, 1.65, 20.962], [0.07, 3.074, 20.39], [3.609, 4.779, 24.14], [5.362, 2.115, 23.047], [7.109, 6.663, 18.599], [1.502, 4.719, 20.427], [7.114, 10.032, 24.152], [7.316, 2.051, 18.534], [1.862, 2.114, 23.041], [3.573, 8.477, 20.282], [1.866, 8.741, 24.518], [8.861, 3.491, 24.513], [0.108, 3.52, 22.556], [0.769, 10.321, 15.06], [6.999, 6.487, 20.474], [0.12, 6.298, 20.224], [8.871, 7.369, 20.926], [7.111, 3.524, 22.561], [7.113, 1.0, 22.763], [8.864, 8.742, 24.526], [5.709, 4.919, 20.542], [2.614, 0.504, 15.298], [7.111, 4.78, 24.145], [5.811, 3.328, 19.253], [3.481, 1.204, 19.83], [10.488, 2.103, 18.666], [8.868, 0.684, 24.574], [0.862, 0.118, 18.201], [1.885, 2.055, 20.865], [3.782, 3.99, 19.018], [7.389, 9.873, 19.838], [2.275, 9.958, 19.748], [3.621, 8.773, 22.567], [3.648, 6.727, 19.104], [8.864, 7.369, 23.054], [7.726, 10.302, 16.836], [7.353, 5.882, 16.852], [9.499, 9.13, 15.007], [9.057, 9.353, 11.704], [8.664, 4.709, 17.241], [5.978, 4.659, 17.647], [8.512, 4.475, 14.001], [4.754, 9.999, 19.601], [7.247, 0.455, 12.535], [0.15, 7.155, 16.408], [9.386, 4.707, 20.192], [2.521, 1.353, 17.957], [10.468, 0.935, 16.42], [8.986, 2.426, 17.115], [2.342, 6.674, 13.828], [5.466, 7.066, 16.278], [5.115, 8.768, 15.288], [3.977, 5.528, 17.198], [1.081, 9.116, 16.824], [8.942, 7.774, 13.081], [4.976, 10.099, 16.682], [4.909, 1.698, 18.248], [7.319, 3.845, 12.656], [3.037, 8.934, 10.262]]}, "structure_after_r2SCAN": {"cell_angstrom": [10.5, 10.5, 30.0], "elements": "O O O O O Si O Si O O O O Si O Si O Si O Si O O O O Si O Si Si Si O Si O O O Si O Si Si O Si Si O O Si O O Si O Si O O O O O O O Si Si O O O O Si O O O O O O Si O O Si O Hf O O O O Hf Hf O O Hf O O Hf O O Hf O Hf O O O O O Hf O Hf O O O O O O O Hf O O O Hf Hf Hf O O Hf O Hf Hf O O O Hf Hf Hf O O O O O O Hf Hf Hf O O Hf O O O O O O Hf O Nb O O O O Nb O O Gd O O O Gd Nb O Nb Gd O Gd O O O O", "tags": "000101110101011001100000000101101110000000101101110011000101111110111101122221211211221121212222121122221221211221121212221111222112111211111212111111111111111111111111", "positions_angstrom": [[1.98, 3.914, 8.183], [7.871, 2.614, 8.301], [5.545, 5.747, 6.805], [5.404, 8.156, 10.699], [4.013, 0.08, 6.225], [1.451, 1.527, 12.223], [3.762, 6.228, 9.88], [0.757, 4.449, 11.892], [9.98, 6.447, 5.423], [0.704, 0.57, 13.255], [4.756, 4.007, 8.573], [5.073, 1.665, 12.021], [0.583, 4.335, 8.913], [7.17, 9.877, 9.933], [3.876, 7.621, 10.763], [0.914, 9.46, 9.163], [7.845, 2.907, 6.686], [3.688, 3.704, 10.91], [2.239, 10.207, 9.707], [8.814, 4.104, 6.165], [8.344, 1.584, 5.851], [6.611, 7.559, 8.482], [1.002, 4.284, 5.77], [5.262, 9.753, 6.841], [1.362, 9.98, 6.649], [8.335, 0.04, 6.373], [10.143, 5.045, 6.264], [5.889, 0.811, 13.135], [5.351, 8.254, 6.218], [8.116, 10.483, 11.127], [0.575, 2.844, 11.83], [2.798, 0.661, 8.477], [8.362, 4.129, 10.323], [8.355, 8.997, 15.881], [10.009, 5.045, 12.749], [9.176, 7.733, 6.062], [5.084, 4.227, 7.003], [10.095, 8.07, 7.358], [2.203, 3.553, 6.595], [0.196, 9.522, 7.714], [6.27, 3.27, 6.435], [4.989, 9.603, 8.428], [4.04, 2.904, 12.261], [9.394, 0.018, 7.628], [8.704, 1.388, 10.538], [4.497, 4.766, 9.971], [2.123, 1.965, 6.29], [5.506, 3.423, 14.686], [5.19, 9.976, 13.722], [5.908, 5.001, 10.699], [6.756, 10.362, 6.712], [8.835, 9.25, 5.444], [3.646, 7.965, 14.775], [7.25, 8.601, 14.717], [10.26, 2.956, 9.086], [2.582, 0.539, 6.877], [6.294, 7.138, 6.935], [3.474, 7.272, 12.28], [7.734, 7.048, 6.254], [6.747, 4.396, 15.075], [5.919, 1.816, 14.503], [7.344, 4.838, 11.37], [7.786, 6.205, 12.083], [2.017, 5.003, 12.763], [1.937, 0.714, 10.92], [10.331, 5.324, 7.866], [4.714, 3.92, 13.36], [0.812, 5.022, 10.37], [8.766, 2.713, 9.625], [2.752, 2.212, 12.925], [3.7, 4.014, 6.187], [6.085, 8.822, 9.394], [8.734, 6.083, 14.913], [2.134, 7.282, 22.932], [5.632, 0.599, 24.459], [0.384, 0.912, 22.633], [5.63, 3.406, 24.397], [5.613, 7.439, 20.871], [9.135, 2.032, 22.927], [6.625, 0.16, 18.325], [0.712, 6.507, 18.349], [2.132, 0.599, 24.454], [3.705, 5.168, 20.454], [9.28, 3.006, 14.85], [5.635, 8.659, 24.406], [5.635, 7.283, 22.936], [2.36, 5.87, 15.607], [5.366, 2.011, 20.686], [3.885, 9.948, 24.031], [2.245, 7.161, 20.876], [0.385, 9.95, 24.029], [8.633, 7.698, 16.819], [3.883, 0.913, 22.639], [9.134, 5.846, 24.457], [5.629, 5.845, 24.459], [7.388, 8.691, 22.454], [4.055, 1.312, 16.372], [0.383, 6.165, 22.637], [9.197, 10.038, 20.79], [4.387, 3.307, 15.886], [2.132, 5.846, 24.452], [3.883, 6.166, 22.637], [2.13, 3.406, 24.392], [7.383, 6.167, 22.644], [0.882, 7.533, 13.851], [3.877, 3.436, 22.442], [0.381, 4.695, 24.022], [10.327, 9.724, 19.34], [0.383, 8.686, 22.451], [9.369, 1.571, 20.864], [0.359, 2.991, 20.29], [3.88, 4.696, 24.023], [5.632, 2.031, 22.93], [7.315, 6.61, 18.534], [1.783, 4.638, 20.38], [7.385, 9.949, 24.035], [7.544, 1.989, 18.487], [2.132, 2.031, 22.923], [3.827, 8.399, 20.18], [2.137, 8.657, 24.401], [9.132, 3.407, 24.396], [0.378, 3.437, 22.438], [0.989, 10.211, 15.004], [7.247, 6.412, 20.391], [0.391, 6.194, 20.175], [9.135, 7.269, 20.828], [7.382, 3.44, 22.444], [7.384, 0.917, 22.646], [9.135, 8.658, 24.409], [5.965, 4.847, 20.446], [2.839, 0.4, 15.227], [7.382, 4.696, 24.028], [6.037, 3.254, 19.17], [3.732, 1.122, 19.735], [10.767, 2.024, 18.578], [9.138, 0.6, 24.456], [1.116, 0.039, 18.118], [2.154, 1.966, 20.774], [4.014, 3.897, 18.98], [7.645, 9.84, 19.754], [2.525, 9.878, 19.674], [3.892, 8.689, 22.449], [3.903, 6.649, 19.037], [9.135, 7.285, 22.937], [7.942, 10.296, 16.771], [7.535, 5.822, 16.77], [9.691, 9.102, 14.961], [9.097, 9.329, 11.634], [8.908, 4.655, 17.142], [6.182, 4.57, 17.584], [8.575, 4.391, 13.931], [4.995, 9.918, 19.484], [7.29, 0.432, 12.479], [0.324, 7.06, 16.371], [9.676, 4.605, 20.09], [2.77, 1.245, 17.884], [10.731, 0.847, 16.35], [9.217, 2.342, 17.037], [2.457, 6.58, 13.796], [5.695, 6.948, 16.181], [5.283, 8.686, 15.216], [4.133, 5.448, 17.129], [1.312, 9.031, 16.766], [9.056, 7.717, 13.025], [5.197, 10.022, 16.611], [5.147, 1.642, 18.144], [7.379, 3.699, 12.583], [3.04, 8.9, 10.235]]}, "run_times": ["melt and quench of 2 cells with the learned potential PET-MAD, 64 runs (168 atoms): 2,176 to 6,065 s each on 4 vCPUs (AMD EPYC, Intel Xeon).", "r²SCAN relaxation in VASP, 128 runs (168 atoms): 936 to 8,833 s each on 16 vCPUs (AMD EPYC, Intel Xeon).", "HSE06 single point in VASP, 4 runs (168 atoms): 1,689 to 2,091 s each on 16 vCPUs (AMD EPYC)."]}